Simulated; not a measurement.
{"film": "Mo", "face": "Mo(321)", "precursor": "Mo(N(CH3)2)4", "co_reactants": ["B2H6"], "about": "A calculated cycle of thermal atomic layer deposition (ALD), in growth on one face of the film itself, so it says nothing of nucleation on another material. Its values are calculated, and use a measurement only where they say so. The precursor and the process may never have been tried, and volatility wasn't calculated. * marks an adsorbed species, (g) a gas and (s) a solid. Formulas show which atoms are joined, and no multiple bonds.", "caveat": "In rev-vdW-DF2's tests of this slab with Cl, CO and an adatom, a finer k-mesh than the energies' moved an energy of adsorption by up to 0.02 eV (0.9%), a wider cell (where the site was the same) by 0.010 eV (0.5%), and more held layers by 0.007 eV (0.4%), where the percentages are of those energies' mean size.", "series": ["Thermal ALD on Mo(321) with B2H6, in which the metal's precursor changes", "Thermal ALD on Mo(321) from Mo(N(CH3)2)4, in which the co-reactant changes", "Thermal ALD from Mo(N(CH3)2)4 and B2H6, in which the film or its face changes"], "conditions": "Mo(N(CH3)2)4 at 10 Pa for 2 s, then B2H6 at 100 Pa for 10 s, each followed by 5 s in vacuum. Single BH3 units are in equilibrium with larger molecules, which are taken to land as such units with no barrier.", "method": {"slab": "The slab was cut from the crystal at rev-vdW-DF2's lattice (a = 3.149 Å), and is 8.2 Å thick, with its lowest 45% of atoms held. It has narrow (110) terraces, between close-packed steps.", "dft": "Plane-wave PAW DFT in our DFT code. Each adsorbed fragment and each step was calculated alone on a slab about 11 to 14 Å wide. Learned potentials proposed poses and paths, and rev-vdW-DF2 gave the structures and the adsorbates' harmonic vibrations. r²SCAN+rVV10, optB88-vdW and RPBE are single points on those. optB88-vdW is close kin to rev-vdW-DF2, so their agreement shows little. RPBE has no dispersion, and can leave a molecule unbound on those structures, which acts as a false barrier to its landing, so its kinetics means little for bulky precursors.", "network": "The steps were listed by rule: the loss of each ligand, the scissions of small fragments, chosen transfers of H and of ligands, and the ways to volatile products. A step outside that list may be faster. A metal complex or silane that any of our cycles doses is taken only in the pose in which it lands, even where a step makes it on the face. Some have a form that is lower by 0.2 to about 2 eV, so such a step can be far too slow. A larger ligand breaks down only by the one or two routes that a rough search with the learned potential PET-MAD found easiest, and takes H in one order. That choice matters: for one Ru precursor, adding other cycles' carbon fragments cut the growth 7 to 600 times, and the precursor's own deposition thousands of times.", "rates": "Harmonic transition-state theory, on the adsorbates' own modes less a saddle's lowest, with those under 50 cm⁻¹ raised to that, and ideal gases with their full entropy. There's no tunnelling, and equivalent paths count once. Diffusion and a molecule's landing in its adsorbed state are assumed to have no barrier. An atom joins or leaves a solid, with no barrier, as a bare adatom. On a flat face a lone one usually lies well above the solid, so the last ligand may leave more easily at a real step or island. A metal atom can also do so with one of the face's O, as at a kink, and in a further run with one halogen. Either can give etching, which may or may not be real. Where DFT's layers of a compound film's own elements, or of Al or Zn, gather into islands, atoms also pass straight between those and the solids, which can speed etching as well as growth, though a step's values are a lone adatom's. Other atoms first have to leave theirs.", "simulation": "Our own mean-field rate equations, with 15 sites a nm² and nothing fitted to measurements, ran from the clean face for up to 100 cycles. Residues can go on building up for thousands, so even a growth that isn't marked as still changing may later fall, or stop. By-products never return, one with a metal, Si or B but no C or H leaves no faster than its vapour pressure in that functional allows (where it isn't also a reactant, and the calculated solids and 100 Pa of O2 can make it up; RPBE's is often many powers of ten above the others', and can give false etching), and the face keeps its structure. In a cycle, residues stay on top and block the face, and a solid that their chemical potentials favour is only noted. The precursor was also run by itself, on the steps that all its cycles on this face share, and once more with its metal's carbides, nitrides, oxides and phosphides free to grow and one atomic layer of the film within reach. Any carbon of its own can also become graphite, with no barrier, in a third such run, and in no other. In those three its own O, and its N except on a nitride, are crowded as its other fragments are. No other solid has a surface of its own, so the model can miss the growth of an oxide that ends a real window. The cycles ended sooner only where they repeated exactly, or were very slow to integrate. Any others are marked as still changing if their deposit varied by over 5% plus 0.005 atoms a nm² in the last 30, unless they swing. A swing's mean can depend on the time steps. Si or B that nothing takes up stays adsorbed, so its dose limits itself by assumption. Bare foreign adatoms that are under 1e-20 a site name no solid, unless the face also holds islands of them, or bare carbon chains.", "crowding": "A fragment's binding weakens as in DFT's layers of it, or of one with the same two or more atoms other than H, and steeply beyond the densest, which a small cell can make too sharp for a large ligand. Any other, and NH3, is raised by the layer's spreading pressure times its van der Waals footprint, and if it's volatile by at most its binding. Any attraction in DFT's layers is left out, unless single atoms gather into islands. A gas with a calculated vapour pressure counts as volatile above 1e-4 Pa, a sharp switch that can itself start or stop the growth. Only this cycle's own layers lend their curves, so another cycle on this face may crowd the same fragment differently. A molecule that may lie on top of the layer takes almost no room, so one that evaporates slowly can pile up past a layer. A metal complex's saddle is raised as its reactants are, and any other by the mean of its two sides. There are no hydrogen bonds between unlike species, so NH3 and H2O are hindered too much. In 5678 of our rev-vdW-DF2 calculations of a fragment or a saddle in a layer of another, made after this rule was chosen, the mean rise was 0.52 eV, and 0.80 eV by this rule, whose mean error was 0.50 eV (77% of the rises' mean size). 40% of those layers were of O, CO, Cl or F, and 75% on pure metals. A full layer can jam, since a step's products need their whole size in it, which can give a false lack of growth. Growth can be very sensitive to those sizes: making one residue 7% smaller cut one cycle's a hundredfold, and giving fragments that differ only in H their own sizes, in place of one, moved some onsets by over 200 K, in several functionals alike. The model also assumes that H crowds only H, that bare metal atoms crowd only each other, that a co-reactant's own O, N, halogen, Si, B, Al or Zn species crowd only each other (but for O beside a halide or oxide precursor), and that all the rest crowd each other. In DFT's layers those groups do crowd each other. The assumption stands in for a real layer's defects and for reactions on top of it, so the groups' amounts can add up to more than a real face holds. One further run has a single group. Where a layer was calculated in two cells, and its lone fragment binds more strongly in the wider one than in the narrower, that gain is left out, as is any smaller repulsion. B with one or two H or halogens and no layer of its own is assumed to be crowded as B is, since by its footprint a full layer of B could never leave."}, "checks_against_measurements": ["This model missed our pass mark against published processes (70% of each outcome right, and temperatures within 50 K, better than guessing their median and 75% in order). So did an earlier version, whose cases guided its changes. It ran at its own doses, on flat faces, and is fitted to no case, but wasn't built blind to any. Growth counted, self-limited or not, at any temperature that the paper tried, unless one foreign solid stayed favoured. The figures are rev-vdW-DF2's. Its new cases are too few for a pass. Of 6 processes that grew the metal, it grew it in 3, but all of those are just old cases with one more dose. In 6 that grew an oxide or a nitride, it grew no metal, but nothing else either. For 7 precursors, its temperatures of decomposition were a mean 219 K from the published ones (42% of the absolute temperature; +162 K with its sign), or 120 K (23%; +40 K) if their carbon can become graphite, against 85 K for guessing their median. Many of the published ones are only upper bounds, and one is disputed. On the old cases, which are no test of the changes, it grew the metal in 19 of the 24 that did (RPBE in 4, and rev-vdW-DF2 in 2 if every adsorbate crowds every other), and wrongly in 3 of the 11 that didn't. It was off by 78 K (16%; +58 K) in 18 lowest reported temperatures of growth, against 47 K for guessing, and by 267 K (50%; +255 K) in 8 of decomposition, or 126 K (24%; +37 K) with graphite, against 86 K. Temperatures outside 50 to 650 °C count as those ends, and without graphite 9 of the 15 precursors didn't decompose below 650 °C. Most of the processes that grew the metal burn the ligands of Ru, Rh or Ir, and none confirms the model's growth from a chloride, or of a silicide or an aluminide.", "Against the tabulated enthalpies of 26 whole reactions of 12 precursors (halides, carbonyls and RuO₄), for each molecule of precursor, the mean absolute error was 1.57 eV (47% of the mean size) in rev-vdW-DF2, 1.59 (47%) in r²SCAN+rVV10, 1.94 (57%) in optB88-vdW and 1.76 (52%) in RPBE. Every one was too far uphill in every method, so the methods' spread doesn't show this error. VASP repeated three of them in all but RPBE, and was a further 0.05 to 0.36 eV uphill (2% to 13% of the error). In rev-vdW-DF2, 93 differences between them of over 0.3 eV (5.1 on average) were 15% off, and 95% had the right sign. So rev-vdW-DF2 missed our pass mark (0.5 eV and 15%). For 3 that burn two precursors' ligands, the mean absolute error was 5.53 eV (8.9% of the mean size) in rev-vdW-DF2, 4.46 (7.1%) in r²SCAN+rVV10, 5.67 (9.1%) in optB88-vdW and 4.88 (7.8%) in RPBE. So rev-vdW-DF2 missed our pass mark (the same).", "Against 15 barriers of small molecules on Ru, Rh, Ir and NiAl, derived from measurements (three are those of functionals that match molecular beams, one of them RPBE), the mean absolute error was 0.41 eV (46% of the mean size) in rev-vdW-DF2, 0.50 (55%) in r²SCAN+rVV10, 0.35 (39%) in optB88-vdW and 0.16 (18%) in RPBE. On average rev-vdW-DF2 put the 7 from the gas 0.56 eV (77%) too low, the 5 splittings on the surface 0.29 eV (31%) too low and the 3 recombinations 0.28 eV (22%) too high. In rev-vdW-DF2, 29 differences between them of over 0.2 eV (0.87 on average) were 58% off, and 86% had the right sign. So rev-vdW-DF2 missed our pass mark (0.2 eV and 25%, with differences under 50% off and 85% right in sign). RPBE met it. Trends between faces are barely tested. No measured case had a halogen, a precursor or a large ligand, or was on Mo or a silicide.", "Against 9 binding energies of H, O and small molecules on Ru, Rh and Ir, derived from measurements, the mean absolute error was 0.33 eV (29% of the mean size) in rev-vdW-DF2, 0.49 (43%) in r²SCAN+rVV10, 0.33 (29%) in optB88-vdW and 0.29 (25%) in RPBE. In rev-vdW-DF2, all of them were too strong. RPBE's error is mostly that of NH₃ and two alkanes, which it binds too weakly or not at all. In rev-vdW-DF2, 7 differences between them of over 0.2 eV (0.61 on average) were 25% off, and 100% had the right sign. So rev-vdW-DF2 missed our pass mark (0.2 eV and 25%, with differences under 50% off and 85% right in sign). Trends between faces are barely tested. No measured case had a halogen, a precursor or a large ligand, or was on Mo or a compound."], "this_network": {"fragments": 54, "steps": {"with a saddle": 84, "with no saddle on their lowest proposed path": 1, "with an estimated top": 1}, "layers": 14}, "how_steps_are_given": "Each functional's list is the reaction energy and the barrier (electronic, in eV), and log10 of the rate constant per second at 200, 300 and 400 °C. All are for the bare face, and count from reactants that lie apart, so crowding changes them. A rate is the constant times each reactant's coverage, and a landing's is for one site at its dose's pressure. The bonds and the prefactor are rev-vdW-DF2's, and the prefactor goes with the electronic barrier at 300 °C. The lists of fastest steps rank only scissions, chosen transfers and desorption, and not additions or most other reverse steps, which may be faster.", "cycle": {"simulation": "rev-vdW-DF2's at 400 °C", "outcome": "no growth of Mo, with solid B favoured", "route": "A closed route for one unit of film, which doesn't run at any useful rate. It's pieced together from the commonest steps in any of that simulation's cycles, with a preference for taking up a co-reactant and for ordinary by-products.", "net": {"reaction": "Mo(N(CH3)2)4(g) + 3 BH3(g) → Mo(s) + 3 BH2N(CH3)2(g) + HN(CH3)2(g) + H2(g)", "electronic energy, and free energy at 200, 300 and 400 °C with each gas at 1 bar, in eV": {"rev-vdW-DF2": [-6.68, -6.98, -7.09, -7.19], "r²SCAN+rVV10": [-6.68, -6.98, -7.09, -7.19], "optB88-vdW": [-6.34, -6.65, -6.75, -6.85], "RPBE": [-6.6, -6.9, -7.01, -7.11]}, "agreement": "The functionals agree on the sign at 300 °C, where they differ by up to 0.34 eV, or 5% of its mean size.", "by_other_methods": {"about": "Enthalpy at 298 K, partly from measurement. The gases and the solid's free atoms are in each method, in Gaussians, with rev-vdW-DF2's vibrations. The atoms condense by their elements' measured enthalpies of sublimation (CRC Handbook, 2000), and a compound forms from its elements in rev-vdW-DF2. It has no spin–orbit coupling, whose lowering of a heavy atom would put deposition further downhill. No rate or simulation uses it. Against the tabulated enthalpies of 12 reductions of gaseous halides and oxides by H₂, the mean absolute error was 0.46 eV (20% of the mean size) in ωB97M-V, 0.55 (23%) in ωB97M(2) and 0.35 (15%) in CCSD(T). So ωB97M-V missed our pass mark (0.5 eV and 15%). On the 26 reactions by which the slabs' methods were checked, the mean absolute error was 0.72 eV (21% of the mean size) in ωB97M-V, 0.85 (25%) in ωB97M(2) and 0.32 (9.4%) in CCSD(T). On the 3 that burn ligands, the mean absolute error was 1.68 eV (2.7% of the mean size) in ωB97M-V, 1.68 (2.7%) in ωB97M(2) and 0.32 (2.1%) in CCSD(T) (on the 1 that gave a value). No scored case had Rh or Ir.", "enthalpy_at_25_°C_eV": {"CCSD(T)": -6.99, "ωB97M-V": -7.32, "ωB97M(2)": -6.91}}}, "doses": [{"dose": "Mo(N(CH3)2)4", "sum": "Mo(N(CH3)2)4(g) + 3 B* + 7 H* → Mo(s) + 3 BH2N(CH3)2(g) + HN(CH3)2(g)", "steps": [{"step": "Mo(N(CH3)2)4(g) → Mo(N(CH3)2)4*", "rev-vdW-DF2": [-4.31, 0.0, 3.7, 3.6, 3.6], "r²SCAN+rVV10": [-4.8, 0.0, 3.7, 3.6, 3.6], "optB88-vdW": [-4.26, 0.0, 3.7, 3.6, 3.6], "RPBE": [-0.95, 0.0, 3.7, 2.9, 1.7]}, {"step": "Mo(N(CH3)2)4* + H* → Mo(N(CH3)2)3* + HN(CH3)2*", "note": "Its top isn't a converged saddle, but is held where a learned potential's was.", "rev-vdW-DF2": [-1.05, 0.9, 3.3, 5.0, 6.2], "r²SCAN+rVV10": [-1.07, 1.05, 1.8, 3.8, 5.2], "optB88-vdW": [-0.99, 0.86, 3.8, 5.4, 6.6], "RPBE": [-1.29, 0.81, 4.3, 5.8, 6.9], "log10_prefactor": 13.0}, {"step": "Mo(N(CH3)2)3* → Mo(N(CH3)2)2* + N(CH3)2*", "rev-vdW-DF2": [-1.23, 0.03, 12.6, 12.7, 12.7], "r²SCAN+rVV10": [-1.22, 0.02, 12.6, 12.7, 12.7], "optB88-vdW": [-1.25, 0.02, 12.7, 12.7, 12.7], "RPBE": [-1.6, 0.0, 13.0, 13.1, 13.1], "bonds_at_the_saddle": "Mo–N 2.71 Å", "log10_prefactor": 12.9}, {"step": "Mo(N(CH3)2)2* → Mo(N(CH3)2)* + N(CH3)2*", "rev-vdW-DF2": [-0.42, 0.38, 8.5, 9.2, 9.7], "r²SCAN+rVV10": [-0.48, 0.39, 8.4, 9.2, 9.7], "optB88-vdW": [-0.43, 0.37, 8.6, 9.3, 9.8], "RPBE": [-0.8, 0.37, 8.6, 9.3, 9.8], "bonds_at_the_saddle": "Mo–N 2.56 Å", "log10_prefactor": 12.6}, {"step": "Mo(N(CH3)2)* → Mo* + N(CH3)2*", "rev-vdW-DF2": [-0.37, 0.35, 9.1, 9.7, 10.2], "r²SCAN+rVV10": [-0.36, 0.35, 9.0, 9.7, 10.1], "optB88-vdW": [-0.38, 0.35, 9.0, 9.7, 10.2], "RPBE": [-0.37, 0.43, 8.3, 9.0, 9.6], "bonds_at_the_saddle": "Mo–N 2.53 Å", "log10_prefactor": 12.8}, {"step": "HN(CH3)2* → HN(CH3)2(g)", "rev-vdW-DF2": [1.43, 1.43, 2.2, 4.6, 6.3], "r²SCAN+rVV10": [1.57, 1.57, 0.6, 3.3, 5.2], "optB88-vdW": [1.47, 1.47, 1.7, 4.2, 6.0], "RPBE": [0.7, 0.7, 9.9, 11.0, 11.7], "log10_prefactor": 17.2}, {"step": "B* + H* → BH*", "times": "3", "rev-vdW-DF2": [0.02, 0.41, 8.9, 9.6, 10.1], "r²SCAN+rVV10": [0.1, 0.46, 8.4, 9.2, 9.8], "optB88-vdW": [0.02, 0.44, 8.5, 9.3, 9.9], "RPBE": [0.04, 0.43, 8.7, 9.4, 10.0], "bonds_at_the_saddle": "B–H 1.79 Å", "log10_prefactor": 13.2}, {"step": "BH* + H* → BH2*", "times": "3", "rev-vdW-DF2": [0.11, 0.47, 8.3, 9.1, 9.7], "r²SCAN+rVV10": [0.17, 0.52, 7.7, 8.6, 9.3], "optB88-vdW": [0.13, 0.5, 7.9, 8.8, 9.5], "RPBE": [0.14, 0.49, 8.0, 8.9, 9.5], "bonds_at_the_saddle": "B–H 1.79 Å", "log10_prefactor": 13.2}, {"step": "N(CH3)2* + BH2* → BH2N(CH3)2*", "times": "3", "rev-vdW-DF2": [0.59, 1.51, -3.4, -0.5, 1.5], "r²SCAN+rVV10": [0.68, 1.62, -4.5, -1.5, 0.7], "optB88-vdW": [0.55, 1.47, -2.9, -0.1, 1.8], "RPBE": [0.61, 1.44, -2.6, 0.1, 2.0], "bonds_at_the_saddle": "B–N 2.25 Å", "log10_prefactor": 12.8}, {"step": "BH2N(CH3)2* → BH2N(CH3)2(g)", "times": "3", "rev-vdW-DF2": [2.35, 2.35, -7.0, -2.7, 0.3], "r²SCAN+rVV10": [2.66, 2.66, -10.3, -5.4, -2.0], "optB88-vdW": [2.24, 2.24, -5.8, -1.7, 1.1], "RPBE": [1.33, 1.33, 3.9, 6.3, 7.9], "log10_prefactor": 18.0}, {"step": "Mo* → Mo(s)", "reaction_energy_eV": {"rev-vdW-DF2": -0.52, "r²SCAN+rVV10": -0.58, "optB88-vdW": -0.5, "RPBE": -0.5}}]}, {"dose": "B2H6", "sum": "3 BH3(g) → H2(g) + 3 B* + 7 H*", "steps": [{"step": "BH3(g) → BH3*", "times": "3", "rev-vdW-DF2": [-2.88, 0.0, 0.8, 2.4, 3.6], "r²SCAN+rVV10": [-3.12, 0.0, 0.1, 1.9, 3.2], "optB88-vdW": [-2.64, 0.0, 1.4, 2.9, 4.0], "RPBE": [-2.29, 0.0, 1.3, 2.9, 4.0]}, {"step": "BH3* → BH2* + H*", "times": "3", "rev-vdW-DF2": [-0.64, 0.03, 13.0, 13.1, 13.1], "r²SCAN+rVV10": [-0.73, 0.03, 13.0, 13.1, 13.1], "optB88-vdW": [-0.65, 0.05, 13.0, 13.0, 13.1], "RPBE": [-0.7, 0.04, 13.0, 13.1, 13.1], "bonds_at_the_saddle": "B–H 1.68 Å", "log10_prefactor": 13.3}, {"step": "BH2* → BH* + H*", "times": "3", "rev-vdW-DF2": [-0.11, 0.36, 10.1, 10.7, 11.0], "r²SCAN+rVV10": [-0.17, 0.35, 10.2, 10.8, 11.1], "optB88-vdW": [-0.13, 0.37, 9.9, 10.5, 10.9], "RPBE": [-0.14, 0.35, 10.2, 10.7, 11.1], "bonds_at_the_saddle": "B–H 1.79 Å", "log10_prefactor": 13.8}, {"step": "BH* → B* + H*", "times": "3", "rev-vdW-DF2": [-0.02, 0.39, 9.4, 10.1, 10.5], "r²SCAN+rVV10": [-0.1, 0.36, 9.7, 10.3, 10.7], "optB88-vdW": [-0.02, 0.42, 9.1, 9.8, 10.3], "RPBE": [-0.04, 0.39, 9.5, 10.1, 10.6], "bonds_at_the_saddle": "B–H 1.79 Å", "log10_prefactor": 13.5}, {"step": "2 H* → H2*", "rev-vdW-DF2": [1.09, 1.13, 1.6, 3.8, 5.3], "r²SCAN+rVV10": [1.22, 1.23, 0.1, 2.6, 4.3], "optB88-vdW": [1.1, 1.15, 1.4, 3.6, 5.1], "RPBE": [1.1, 1.13, 1.5, 3.7, 5.2], "bonds_at_the_saddle": "H–H 1.11 Å", "log10_prefactor": 13.7}, {"step": "H2* → H2(g)", "rev-vdW-DF2": [0.44, 0.44, 10.3, 11.0, 11.5], "r²SCAN+rVV10": [0.57, 0.57, 8.9, 9.9, 10.5], "optB88-vdW": [0.41, 0.41, 10.6, 11.3, 11.8], "RPBE": [0.27, 0.27, 12.1, 12.5, 12.8], "log10_prefactor": 14.9}]}]}, "competing_reactions": {"fastest_steps_of_each_reactant_and_ligand": {"Mo(N(CH3)2)4*": [{"step": "Mo(N(CH3)2)4* → Mo(N(CH3)2)3* + N(CH3)2*", "note": "Its lowest proposed path had no saddle. Any further barrier is the height of a pose on that path over the lowest one.", "rev-vdW-DF2": [-2.25, 0.08, 11.8, 12.0, 12.0], "r²SCAN+rVV10": [-2.41, 0.04, 12.2, 12.3, 12.3], "optB88-vdW": [-2.2, 0.1, 11.6, 11.8, 11.9], "RPBE": [-2.38, 0.15, 11.1, 11.4, 11.5], "log10_prefactor": 12.7}, {"step": "Mo(N(CH3)2)4* → Mo(CH3NCH2)(N(CH3)2)3* + H*", "rev-vdW-DF2": [-0.79, 0.48, 9.2, 9.8, 10.4], "r²SCAN+rVV10": [-0.91, 0.54, 8.6, 9.4, 10.0], "optB88-vdW": [-0.81, 0.52, 8.8, 9.5, 10.1], "RPBE": [-1.17, 0.57, 8.2, 9.1, 9.7], "bonds_at_the_saddle": "C–H 1.45 Å", "log10_prefactor": 14.1}, {"step": "Mo(N(CH3)2)4* + H* → Mo(N(CH3)2)3* + HN(CH3)2*", "values": "as above"}, {"step": "Mo(N(CH3)2)4* → Mo(N(CH3)2)4(g)", "rev-vdW-DF2": [4.31, 4.31, -23.7, -15.8, -10.2], "r²SCAN+rVV10": [4.8, 4.8, -28.9, -20.0, -13.8], "optB88-vdW": [4.26, 4.26, -23.2, -15.3, -9.8], "RPBE": [0.95, 0.95, 12.1, 13.1, 13.1], "log10_prefactor": 22.2}], "BH3*": [{"step": "BH3* → BH2* + H*", "values": "as above"}, {"step": "BH3* → BH3(g)", "rev-vdW-DF2": [2.88, 2.88, -14.2, -8.9, -5.1], "r²SCAN+rVV10": [3.12, 3.12, -16.8, -11.0, -6.9], "optB88-vdW": [2.64, 2.64, -11.7, -6.8, -3.4], "RPBE": [2.29, 2.29, -7.9, -3.7, -0.7], "log10_prefactor": 16.4}], "N(CH3)2*": [{"step": "N(CH3)2* → CH3NCH2* + H*", "rev-vdW-DF2": [-0.34, 0.49, 8.8, 9.5, 10.0], "r²SCAN+rVV10": [-0.45, 0.48, 9.0, 9.6, 10.1], "optB88-vdW": [-0.24, 0.56, 8.0, 8.9, 9.5], "RPBE": [-0.16, 0.57, 7.9, 8.8, 9.4], "bonds_at_the_saddle": "C–H 1.56 Å", "log10_prefactor": 13.8}]}, "the_precursor_alone": {"about": "One dose and purge of the precursor on the clean face at 400 °C, in rev-vdW-DF2's simulation.", "gases_given_off_less_taken_up_per_nm2": {"H2(g)": 13, "N2(g)": 1.8, "Mo(N(CH3)2)4(g)": -1.1, "CH3NCH2(g)": 0.16}, "left_on_each_nm2": {"C*": 6.6, "C2*": 1.0, "N*": 0.73}, "one_of_its_routes": "Mo(N(CH3)2)4(g) → Mo(s) + 12 H2(g) + 2 N2(g) + 8 C*", "steps": [{"step": "Mo(N(CH3)2)4(g) → Mo(N(CH3)2)4*", "values": "as above"}, {"step": "Mo(N(CH3)2)4* → Mo(N(CH3)2)3* + N(CH3)2*", "values": "as above"}, {"step": "Mo(N(CH3)2)3* → Mo(N(CH3)2)2* + N(CH3)2*", "values": "as above"}, {"step": "Mo(N(CH3)2)2* → Mo(N(CH3)2)* + N(CH3)2*", "values": "as above"}, {"step": "Mo(N(CH3)2)* → Mo* + N(CH3)2*", "values": "as above"}, {"step": "N(CH3)2* → CH3NCH2* + H*", "times": "4", "values": "as above"}, {"step": "CH3NCH2* → CH3NCH* + H*", "times": "4", "rev-vdW-DF2": [-0.47, 0.46, 9.3, 10.0, 10.5], "r²SCAN+rVV10": [-0.57, 0.52, 8.7, 9.5, 10.1], "optB88-vdW": [-0.45, 0.49, 9.1, 9.8, 10.3], "RPBE": [-0.41, 0.46, 9.4, 10.1, 10.6], "bonds_at_the_saddle": "C–H 1.51 Å", "log10_prefactor": 14.1}, {"step": "CH3NCH* → CH3NC* + H*", "times": "4", "rev-vdW-DF2": [-0.43, 0.51, 9.2, 9.9, 10.5], "r²SCAN+rVV10": [-0.47, 0.58, 8.6, 9.4, 10.0], "optB88-vdW": [-0.44, 0.56, 8.7, 9.5, 10.1], "RPBE": [-0.43, 0.58, 8.5, 9.3, 10.0], "bonds_at_the_saddle": "C–H 1.48 Å", "log10_prefactor": 14.4}, {"step": "CH3NC* → CH3N* + C*", "times": "4", "rev-vdW-DF2": [-0.62, 0.8, 4.9, 6.3, 7.3], "r²SCAN+rVV10": [-0.72, 0.84, 4.5, 6.0, 7.1], "optB88-vdW": [-0.63, 0.8, 4.9, 6.3, 7.3], "RPBE": [-0.6, 0.84, 4.5, 6.0, 7.1], "bonds_at_the_saddle": "C–N 1.98 Å", "log10_prefactor": 13.4}, {"step": "CH3N* → CH2N* + H*", "times": "4", "rev-vdW-DF2": [-0.59, 0.46, 8.6, 9.2, 9.7], "r²SCAN+rVV10": [-0.7, 0.48, 8.4, 9.1, 9.5], "optB88-vdW": [-0.48, 0.54, 7.8, 8.5, 9.1], "RPBE": [-0.28, 0.62, 6.9, 7.8, 8.4], "bonds_at_the_saddle": "C–H 1.59 Å", "log10_prefactor": 13.3}, {"step": "CH2N* → HCN* + H*", "times": "4", "rev-vdW-DF2": [-0.39, 0.65, 7.8, 8.8, 9.5], "r²SCAN+rVV10": [-0.5, 0.7, 7.2, 8.3, 9.1], "optB88-vdW": [-0.4, 0.72, 7.1, 8.2, 9.0], "RPBE": [-0.55, 0.71, 7.2, 8.3, 9.1], "bonds_at_the_saddle": "C–H 1.57 Å", "log10_prefactor": 14.5}, {"step": "HCN* → CN* + H*", "times": "4", "rev-vdW-DF2": [-0.42, 0.55, 9.0, 9.8, 10.3], "r²SCAN+rVV10": [-0.51, 0.55, 9.0, 9.8, 10.3], "optB88-vdW": [-0.43, 0.61, 8.3, 9.2, 9.9], "RPBE": [-0.35, 0.68, 7.5, 8.6, 9.3], "bonds_at_the_saddle": "C–H 1.46 Å", "log10_prefactor": 14.6}, {"step": "CN* → C* + N*", "times": "4", "rev-vdW-DF2": [-0.22, 1.1, 1.3, 3.3, 4.7], "r²SCAN+rVV10": [-0.23, 1.22, 0.1, 2.3, 3.9], "optB88-vdW": [-0.23, 1.1, 1.4, 3.4, 4.8], "RPBE": [-0.24, 1.14, 1.0, 3.0, 4.5], "bonds_at_the_saddle": "C–N 2.05 Å", "log10_prefactor": 13.0}, {"step": "2 H* → H2*", "times": "12", "values": "as above"}, {"step": "H2* → H2(g)", "times": "12", "values": "as above"}, {"step": "2 N* → N2*", "times": "2", "rev-vdW-DF2": [1.49, 1.7, -5.1, -2.0, 0.3], "r²SCAN+rVV10": [1.68, 1.91, -7.3, -3.8, -1.3], "optB88-vdW": [1.53, 1.74, -5.5, -2.3, 0.0], "RPBE": [1.61, 1.84, -6.6, -3.2, -0.8], "bonds_at_the_saddle": "N–N 1.72 Å", "log10_prefactor": 13.0}, {"step": "N2* → N2(g)", "times": "2", "rev-vdW-DF2": [1.91, 1.91, -3.3, 0.2, 2.6], "r²SCAN+rVV10": [2.03, 2.03, -4.6, -0.9, 1.7], "optB88-vdW": [1.79, 1.79, -2.1, 1.2, 3.5], "RPBE": [0.99, 0.99, 6.4, 8.2, 9.5], "log10_prefactor": 17.0}, {"step": "Mo* → Mo(s)", "values": "as above"}]}, "by_thermodynamics": {"about": "Each reactant's most favourable overall reaction by itself or with the film, whatever its rate, among the calculated solids and this network's gases, by rev-vdW-DF2's free energy at 300 °C.", "Mo(N(CH3)2)4": {"reaction": "23 Mo(s) + Mo(N(CH3)2)4(g) → 8 Mo2C(s) + 4 Mo2N(s) + 12 H2(g)", "electronic energy, and free energy at 200, 300 and 400 °C with each gas at 1 bar, in eV": {"rev-vdW-DF2": [-6.61, -15.47, -16.73, -18.03], "r²SCAN+rVV10": [-4.98, -13.84, -15.09, -16.4], "optB88-vdW": [-6.14, -14.99, -16.25, -17.55], "RPBE": [-2.38, -11.24, -12.49, -13.79]}, "agreement": "The functionals agree on the sign at 300 °C, where they differ by up to 4.24 eV, or 28% of its mean size."}, "B2H6": {"reaction": "2 Mo(s) + B2H6(g) → 2 MoB(s) + 3 H2(g)", "electronic energy, and free energy at 200, 300 and 400 °C with each gas at 1 bar, in eV": {"rev-vdW-DF2": [-2.15, -3.48, -3.68, -3.89], "r²SCAN+rVV10": [-2.09, -3.41, -3.61, -3.82], "optB88-vdW": [-1.77, -3.1, -3.3, -3.51], "RPBE": [-1.76, -3.09, -3.29, -3.5]}, "agreement": "The functionals agree on the sign at 300 °C, where they differ by up to 0.39 eV, or 11% of its mean size."}}, "decomposition_in_the_gas": {"method": "Single points in Gaussian bases in our DFT code, on PBE0-D3(BJ) structures, for the single steps that a search with the learned potential OrbMol-v2 found likeliest. Saddles have transition-state theory's rates, and bonds that break without one a ceiling, from rejoining at every collision. The rates are for 10 Pa of the vapour in 100 Pa of N2, and are forward ones alone, so less is lost where the products rejoin. Surfaces, chains and routes of several steps aren't counted, and can be far faster. Against 5 measured rates of silanes' and aluminium alkyls' eliminations at high pressure, the rates were off by a mean factor of 18.1 in ωB97M-V, 19.8 in PBE0-D3(BJ) and 86.0 in r²SCAN-D4. As free-energy barriers, in ωB97M-V, 8 differences between them of over 0.2 eV (0.68 on average) were 29% off, and 100% had the right sign. So ωB97M-V missed our pass mark (tenfold, with differences under 50% off and 85% right in sign). No transition metal's rate was checked, nor the slowing at low pressure. These rates aren't in the simulation.", "Mo(N(CH3)2)4": {"fastest_at_400_°C": "Mo(N(CH3)2)4 → Mo(N(CH3)2)3(CH3N) + CH3", "log10 of a ceiling on the calculated channels' forward rate per second at 200, 300 and 400 °C": {"ωB97M-V": [-1.0, 2.5, 5.1], "PBE0-D3(BJ)": [0.7, 4.1, 6.2], "r²SCAN-D4": [4.8, 6.6, 6.8], "ωB97M(2)": [0.7, 4.1, 6.2]}}, "B2H6": {"fastest_at_400_°C": "BH3 → BH + H2", "doubts": ["These are the rates of the route through single BH3 alone, and neither the vapour's rate nor a ceiling on it: at 300 °C it's mostly oligomers, which may decompose far faster by themselves.", "The splitting of B2H6 isn't counted as decomposition. In ωB97M-V, under 0.1% of the formula units in 10 Pa are single BH3 at 100 °C, and 12.3% at 400 °C. The total lacks their reactions with each other, and the oligomers' own channels."], "log10 of the calculated channels' forward rate per second at 200, 300 and 400 °C": {"ωB97M-V": [-31.9, -23.5, -17.6], "PBE0-D3(BJ)": [-34.6, -25.7, -19.4], "r²SCAN-D4": [-33.9, -25.1, -19.0], "ωB97M(2)": [-32.9, -24.3, -18.2], "CCSD(T)": [-30.6, -22.4, -16.6]}}}}, "simulated_growth": {"about": "Simulated every 25 °C. Growth is the metal's atoms a nm² in the last cycle, and counts from 0.15. It's unlimited, as in chemical vapour deposition, if it's over 30 or if a dose of the precursor by itself still deposits over a quarter as much after 200 to 1,900 s of it, on the shared steps, which lack any traps or routes that this cycle's add. That deposit may then still be changing, by tenfold or more. What one reactant deposits otherwise is named at about that share, and etching is a net loss of the metal. Such rates assume an endless supply of gas. Self-limited growth needn't be saturated, since the cycle may clear the residues that stop a reactant by itself. A window is where growth is self-limited, the metal's share of the deposit is within 9 at.% of the film's, the precursor doesn't go on depositing with its residues, and no foreign solid is named. One is named only if it's favoured at the end of every dose (in unlimited growth, of the precursor's), among the elements and the incomplete set of compounds, nearly all binary, that were calculated. The face also has to hold over one atom a nm² of each of its foreign elements, even if only in whole ligands, so a solid may be favoured within a window too. Of several, the one that gains most for each of its atoms is named, though another may be more stable. All four functionals put every checked deposition from a halide, a carbonyl or RuO4 too far uphill, by about half of its enthalpy's mean size, so a lack of growth, or etching, may be false even where they agree.", "doubt": "In the model all sites are alike, and each fragment and top has the best place that was found, so on this face every site can act as the step's edge, and the terraces have no paths of their own. The precursor's carbon has no sink in the model's main runs, so any that stays shuts the face, and limits the growth by assumption. A lack of deposition by the precursor alone, or a window's upper end, is therefore no sign that it's stable. In the other limit, if its carbon can also become graphite with no barrier, which may be too easy, the precursor alone first goes on depositing at 300 °C in rev-vdW-DF2. Only bare C atoms and chains become graphite, so any other fragments can jam the face, and delay that by over 100 K. Near or below the simulated amounts of B* and C*, DFT's layers rebuild the face or react, so their saturation is unsure, and a real face may go on reacting.", "rev-vdW-DF2": {"outcomes": {"50 to 100 °C": "no growth of Mo, with solid BN favoured", "125 to 650 °C": "no growth of Mo, with solid B favoured"}, "°C": [100, 150, 200, 250, 300, 350, 400], "Mo in a cycle": [0, 0, 0, 0, 0, 0, 0], "Mo from the precursor alone, with no sink for its carbon": [0, 0, 0, 0, 0.0058, 0, 0], "Mo from the precursor alone, if its residues can form solids, and its carbon graphite, with no barrier": [0, 0, 0, 0.085, 0.35, 1.7, 6.3], "C left in broken ligands by its first dose": [8.8, 8.4, 7.7, 7.0, 6.6, 7.2, 8.6], "at_400_°C_where_the_cycles_give_no_growth": {"left_on_each_nm2": {"B*": 25, "C*": 5.0, "C2*": 2.5}, "most_limiting_step": "Mo(N(CH3)2)4* → Mo(N(CH3)2)3* + N(CH3)2*, in the dose and purge of Mo(N(CH3)2)4. Its barrier on the bare face is 0.08 eV. Made ten times faster both ways, it raises the growth a few cycles later from 0.00038 to 0.0018, the most of 21 tried that pile up no residue. Over the last 20 of 200 more cycles the mean growth is 0.00037 with that haste, and 0.00016 without."}}, "r²SCAN+rVV10": {"outcomes": {"50 to 125 °C": "no growth of Mo, with solid BN favoured", "150 to 650 °C": "no growth of Mo, with solid B favoured"}, "°C": [100, 150, 200, 250, 300, 350, 400], "Mo in a cycle": [0, 0, 0, 0, 0, 0, 0], "Mo from the precursor alone, with no sink for its carbon": [0, 0, 0, 0, 0, 0, 0], "Mo from the precursor alone, if its residues can form solids, and its carbon graphite, with no barrier": [0, 0, 0.0085, 0.013, 0.19, 0.8, 3.7], "C left in broken ligands by its first dose": [9.2, 9.1, 8.7, 7.8, 7.3, 6.9, 8.0], "at_400_°C_where_the_cycles_give_no_growth": {"left_on_each_nm2": {"B*": 25, "C2*": 4.1, "C*": 2.3}, "most_limiting_step": "None was found within a few cycles, but making CH3NCH2* → CH3NCH2(g) ten times faster both ways helps later. Over the last 20 of 200 more cycles the mean growth is 0.00023 with that haste, and 0.00012 without. No other step was followed so long."}}, "optB88-vdW": {"outcomes": {"50 to 75 °C": "no growth of Mo, with solid BN favoured", "100 to 650 °C": "no growth of Mo, with solid B favoured"}, "°C": [100, 150, 200, 250, 300, 350, 400], "Mo in a cycle": [0, 0, 0, 0.007, 0, 0, 0], "Mo from the precursor alone, with no sink for its carbon": [0, 0, 0, 0, 0.016, 0.0066, 0], "Mo from the precursor alone, if its residues can form solids, and its carbon graphite, with no barrier": [0, 0.0097, 0, 0.044, 0.21, 1.2, 5.7], "C left in broken ligands by its first dose": [8.6, 8.3, 7.6, 6.7, 6.5, 6.7, 8.0], "at_400_°C_where_the_cycles_give_no_growth": {"left_on_each_nm2": {"B*": 25, "C*": 4.8, "C2*": 2.8}, "most_limiting_step": "None was confirmed. Making Mo(N(CH3)2)4* → Mo(N(CH3)2)3* + N(CH3)2* ten times faster both ways raises the growth a few cycles later from 0.0023 to 0.01, the most of 20 tried that pile up no residue, but that gain fades. Over the last 20 of 200 more cycles the mean growth is 0.0013 with that haste, and 0.0007 without. No other step was followed so long."}}, "RPBE": {"outcomes": {"50 °C": "no growth of Mo, with solid BN favoured", "75 °C": "no growth of Mo, with solid MoB2 favoured", "100 to 650 °C": "no growth of Mo, with solid B favoured"}, "°C": [100, 150, 200, 250, 300, 350, 400], "Mo in a cycle": [0, 0, 0, 0, 0, 0, 0], "Mo from the precursor alone, with no sink for its carbon": [0, 0, 0, 0, 0, 0, 0], "Mo from the precursor alone, if its residues can form solids, and its carbon graphite, with no barrier": [0, 0, 0, 0, 0, 0, 0], "C left in broken ligands by its first dose": [5.4, 5.2, 4.9, 4.8, 4.6, 4.5, 4.4], "at_400_°C_where_the_cycles_give_no_growth": {"left_on_each_nm2": {"B*": 25, "C*": 4.8, "N*": 2.3, "C2*": 0.19}, "most_limiting_step": "The face is still slowly filling with C, of which the doses remove less than they bring."}}, "rev-vdW-DF2, if every adsorbate crowds every other": {"50 °C": "no growth of Mo, with solid C favoured; the precursor by itself deposits more if its residues can form Mo2C", "75 to 100 °C": "no growth of Mo, with solid MoB favoured; the precursor by itself deposits more if its residues can form Mo2C", "125 °C": "no growth of Mo, with solid MoB favoured; the precursor by itself deposits more if its residues can form MoC", "150 to 200 °C": "no growth of Mo, with solid MoB favoured; the precursor by itself deposits more if its residues can form Mo2C", "225 to 250 °C": "no growth of Mo, with solid MoB2 favoured; the precursor by itself deposits more if its residues can form Mo2C", "275 to 650 °C": "no growth of Mo, with solid MoB2 favoured; the precursor by itself deposits more if its residues can form MoC"}}, "one_simulated_cycle": {"about": "Cycle 100 of rev-vdW-DF2's simulation at 400 °C, on each nm². Only the largest amounts are given.", "doses": [{"dose": "Mo(N(CH3)2)4", "gases_given_off_less_taken_up": {}, "left_after_its_purge": {"B*": 25, "C*": 5.0, "C2*": 2.5}}, {"dose": "B2H6", "gases_given_off_less_taken_up": {}, "left_after_its_purge": {"B*": 25, "C*": 5.0, "C2*": 2.5}}]}, "simulated_window_up_to_400_°C": {"rev-vdW-DF2": "none", "r²SCAN+rVV10": "none", "optB88-vdW": "none", "RPBE": "none", "agreement": "No functional has one.", "rev-vdW-DF2, if every adsorbate crowds every other": "none"}}